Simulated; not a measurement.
{"formula": "SrCoGe3", "space_group": "Cmmm", "property": "magnetic ground state among collinear orders", "method": {"name": "r²SCAN", "program": "dft", "known_error": "On metals of V to Ni other than oxides and halides in our tests, it told rightly whether a magnet has a net moment or is an antiferromagnet in 82 of 96, made strong magnets' net moments 14% too large on average, and gave moments to 13 of 22 that have no magnetic order. Its competing phases and elements may have used any of our builds. Put on one zero, their energies agreed within 0.13 meV per atom in nine of ten, but about one magnetic run in fifty ended in another state."}, "notes": ["The moments are spins alone, and a site's is that within a sphere whose radius is about 0.4 of its atom's shortest bond.", "r²SCAN puts the magnetic metals Cr, Fe and Co too low in energy beside many of their compounds, so one that has been made can seem unstable, most of all where that element is among its competing phases.", "Plain r²SCAN's moments in the antiferromagnetic metals that we tested were about right where the measured ones are large, but 1 to 2 μB too high where those are about 2 μB or less. Plain r²SCAN also gives moments, small or large, to many metals that have no magnetic order."], "caution": "Some of these results are doubtful; see the notes after them.", "structure": {"cell": {"a": 4.188, "b": 21.793, "c": 4.338}, "sites": [["Sr", "4i", 0, 0.169, 0], ["Co", "4j", 0, 0.395, 0.5], ["Ge", "4i", 0, 0.4433, 0], ["Ge", "4j", 0, 0.0572, 0.5], ["Ge", "4j", 0, 0.2863, 0.5]], "relaxed_in": "r²SCAN", "starting_structure": "a calculated one from the Alexandria database"}, "values": {"magnetic_order": "antiferromagnetic", "kind_of_order_is_decided_in_this_method": true, "net_moment_μB_per_formula_unit": 0.0, "site_moments_μB": {"Co": [0.87, -0.87]}, "list_of_orders": [{"order": "the ground state's order (spins opposed in none of the Co–Co pairs at 4.17 Å, all at 4.33 Å, all at 4.58 Å and all at 6.66 Å)", "energy_meV_per_magnetic_atom": -25}, {"order": "spins opposed in all of the Co–Co pairs at 4.17 Å, none at 4.33 Å, all at 4.58 Å and half at 6.66 Å", "energy_meV_per_magnetic_atom": -18.8}, {"order": "spins opposed in none of the Co–Co pairs at 4.17 Å, all at 4.33 Å, none at 4.58 Å and all at 6.66 Å", "energy_meV_per_magnetic_atom": -15.0}, {"order": "spins opposed in none of the Co–Co pairs at 4.17 Å, none at 4.33 Å, all at 4.58 Å and all at 6.66 Å", "energy_meV_per_magnetic_atom": -13.9}, {"order": "parallel spins (0.5 μB on Co)", "energy_meV_per_magnetic_atom": 0}]}, "ground_state": {"method": "r²SCAN", "program": "dft", "energy_above_hull_meV_per_atom": 89}, "notes_on_the_results": {"notes": ["By their coarse meshes of k-points, the list's energies can be several meV off.", "Another structure of this formula, one built by analogy with a form of SrIrGe₃, in space group I4mm, lies 52 meV per atom below the crystal.", "Spins are parallel out to 4.19 Å, and opposed in all of the Co–Co pairs at 4.34 Å and in all at 4.58 Å.", "This is the lowest state found from 13 collinear starts. The list's distances and energies, per Co, are from rougher runs with fewer k-points, on the structure relaxed from parallel spins. With the two compared states relaxed and with the full k-points, this state lies 22 meV per Co below parallel spins. The list leaves out further states, from −9.2 up."]}}